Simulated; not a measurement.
{"formula": "ZrMnGe2", "space_group": "Pbam", "property": "relaxed structure and formation energy", "method": {"name": "r²SCAN", "program": "dft", "known_error": "On magnetic metals in our tests, it missed measured formation enthalpies by 0.08 eV per atom and volumes by 2% on average. Its competing phases and elements may have used any of our builds. Put on one zero, their energies agreed within 0.13 meV per atom in nine of ten, but about one magnetic run in fifty ended in another state."}, "notes": ["A learned potential took the relaxation's first steps, and DFT finished it. No distortion of lower symmetry was looked for, except any that an order of spins or orbitals brings, so the crystal may be unstable against one.", "The hull is built from a list of measured and predicted phases of these elements, in the same method. Most of those were relaxed by a learned potential and then loosely by DFT, which in a few left the potential's cell as it was.", "In our tests the cohesive energies of 22 transition metals missed by 0.4 eV per atom on average, and a compound carries its elements' errors in proportion.", "The states at the Fermi level are averaged over about 0.1 eV.", "A label such as Zr1 counts that element's sites, in the structure's order.", "The formation energy is relative to ω-Zr (lower in r²SCAN than its usual form), antiferromagnetic δ-Mn (lower in r²SCAN than its usual form) and diamond Ge.", "Our list of phases has no other structure of this formula, so none was compared.", "r²SCAN can give a metal moments that are too large, or that the real one lacks, and can choose the wrong order."], "structure": {"cell": {"a": 9.486, "b": 10.388, "c": 8.022}, "sites": [["Zr", "4g", 0.167, 0.1814, 0], ["Zr", "8i", 0.1718, 0.4531, 0.2469], ["Mn", "4e", 0, 0, 0.2467], ["Mn", "8i", 0.0835, 0.7512, 0.2535], ["Ge", "4g", 0.0406, 0.6176, 0], ["Ge", "4g", 0.1307, 0.8981, 0], ["Ge", "4h", 0.0349, 0.6149, 0.5], ["Ge", "4h", 0.1261, 0.9077, 0.5], ["Ge", "8i", 0.1671, 0.1816, 0.3437]], "relaxed_in": "r²SCAN", "before_relaxation": {"source": "a calculated one from the Materials Project", "space_group": "Pbam", "cell": {"a": 9.334, "b": 10.202, "c": 8.139}, "sites": [["Zr", "4g", 0.1645, 0.1792, 0], ["Zr", "8i", 0.1717, 0.453, 0.2462], ["Mn", "4e", 0, 0, 0.246], ["Mn", "8i", 0.0878, 0.7523, 0.2504], ["Ge", "4g", 0.0416, 0.6206, 0], ["Ge", "4g", 0.13, 0.8971, 0], ["Ge", "4h", 0.0515, 0.6196, 0.5], ["Ge", "4h", 0.1238, 0.9009, 0.5], ["Ge", "8i", 0.1616, 0.1818, 0.3427]]}}, "values": {"formation_energy_eV_per_atom": -0.545, "energy_above_hull_meV_per_atom": 0, "cohesive_energy_eV_per_atom": 4.71, "band_gap_eV": 0.0, "states_at_fermi_level_per_eV_per_atom": 0.43, "unenhanced_sommerfeld_coefficient_mJ_per_K2_per_mol_of_atoms": 1.02, "density_g_per_cm3": 7.35, "volume_Å3_per_atom": 16.47, "magnetic_order": "antiferromagnetic", "kind_of_order_is_decided_in_this_method": true, "net_moment_μB_per_formula_unit": 0.0, "dimensions_of_bonding": 3, "is_polar": false, "nearest_neighbours_Å": {"Ge–Ge": 2.48, "Mn–Ge": 2.48, "Zr–Ge": 2.76}, "neighbours": {"Zr1": "7 Ge at 2.76 to 2.96 Å, 6 Mn (2 at 3.16 and 4 at 3.20 Å) and 4 Zr at 3.45 Å", "Zr2": "8 Ge at 2.79 to 2.94 Å, 4 Mn at 3.13 to 3.22 Å and 3 Zr (1 at 3.40 and 2 at 3.45 Å)", "Mn1": "6 Ge (2 at 2.55, 2 at 2.56 and 2 at 2.58 Å), 2 Mn at 2.70 Å and 4 Zr (2 at 3.15 and 2 at 3.16 Å) [distorted icosahedron]", "Mn2": "6 Ge at 2.48 to 2.59 Å, 1 Mn at 2.70 Å and 5 Zr at 3.13 to 3.22 Å [distorted icosahedron]", "Ge1": "2 Mn at 2.50 Å, 2 Ge at 2.56 and 3.04 Å and 6 Zr at 2.85 to 2.92 Å", "Ge2": "4 Mn (2 at 2.56 and 2 at 2.58 Å), 5 Zr (2 at 2.79, 1 at 2.94 and 2 at 2.96 Å) and 1 Ge at 3.04 Å", "Ge3": "2 Mn at 2.48 Å, 1 Ge at 2.48 Å and 4 Zr (2 at 2.91 and 2 at 2.94 Å)", "Ge4": "4 Mn (2 at 2.55 and 2 at 2.59 Å) and 2 Zr at 2.83 Å", "Ge5": "1 Ge at 2.51 Å, 3 Mn at 2.58 Å and 3 Zr (1 at 2.76 and 2 at 2.93 Å)"}, "lowest_mixture_of_other_formulas": [{"formula": "ZrGe2", "space_group": "Cmcm", "share_of_atoms": 0.469, "formation_energy_eV_per_atom": -0.625, "structure_is_from": "the Materials Project"}, {"formula": "ZrMnGe", "space_group": "P-62m", "share_of_atoms": 0.281, "formation_energy_eV_per_atom": -0.711, "structure_is_by_analogy": true}, {"formula": "Mn5Ge3", "space_group": "P6_3/mcm", "share_of_atoms": 0.25, "formation_energy_eV_per_atom": -0.193, "structure_is_from": "the Materials Project"}], "energy_above_that_mixture_meV_per_atom": -3}, "notes_on_the_results": {"notes": ["The relaxed crystal is itself among the listed phases, one from the Materials Project, and the Materials Project or the COD lists a sample in its space group."]}, "run_times": {"relaxation_and_ground_state": ["The learned potential PET-OMat, first guess at the structure, which DFT may not use (48 atoms): 14 s on 4 vCPUs (AMD EPYC).", "r²SCAN single point (48 atoms, 3×3×3 k-mesh, spin-polarised): 61 s on 4 vCPUs (AMD EPYC 9R45).", "r²SCAN single point (48 atoms, 120 k-points, spin-polarised): 2.5 min on 16 vCPUs (AMD EPYC).", "r²SCAN relaxation (48 atoms, 54 k-points, spin-polarised, 7 steps): 2.3 min on 16 vCPUs (AMD EPYC).", "r²SCAN single point, 28 runs (spin-polarised): from 48 s (48 atoms, 72 k-points, light settings) to 6.8 min (96 atoms, 64 k-points) on 16 vCPUs, summing to 56 min.", "r²SCAN relaxation, 2 runs (96 atoms, 24 k-points, spin-polarised, 5 steps): 2.6 to 4.0 min each on 16 vCPUs (AMD EPYC).", "r²SCAN single point with band energies (96 atoms, 64 k-points, bands at 66 k-points, spin-polarised): 12 min on 16 vCPUs (AMD EPYC).", "Together these used 21 vCPU-hours."]}}